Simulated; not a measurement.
{"formula": "HfZrAs2S2", "space_group": "Imm2", "property": "plasma frequency and Fermi velocity", "method": {"name": "r²SCAN", "program": "The DFT code and BoltzTraP2 26.3.1", "known_error": "In our tests on 28 metals, its plasma frequencies missed the measured ones by 13% in the median and were mostly too high, most of all in the magnets Fe and FeSn, at 1.7 and 2.6 times the measured."}, "notes": ["BoltzTraP2 interpolated the bands from 6581 irreducible k-points. The sums over the Fermi surface are at 300 K, without spin–orbit coupling. The plasma frequency is Drude's, unscreened. All electrons are taken to have one mean free path λ, which isn't calculated. Correlations that make electrons heavier are left out."], "structure": {"cell": {"a": 3.628, "b": 5.097, "c": 12.418}, "sites": [["Hf", "2a", 0, 0, 0], ["Zr", "2a", 0, 0, 0.277], ["As", "4d", 0, 0.2364, 0.6382], ["S", "2b", 0, 0.5, 0.3532], ["S", "2b", 0, 0.5, 0.9275]], "relaxed_in": "r²SCAN", "starting_structure": "a calculated one from the Open Quantum Materials Database"}, "values": {"plasma_frequency_eV": 1.84, "rms_fermi_velocity_1e5_m_per_s": 3.65, "resistivity_times_mean_free_path_1e-16_ohm_m2": 59.9, "lowest_plasma_frequency_eV": 0.87, "highest_plasma_frequency_eV": 2.88, "resistivity_times_mean_free_path_along_best_axis_1e-16_ohm_m2": 26.1, "resistivity_times_mean_free_path_along_worst_axis_1e-16_ohm_m2": 206}, "ground_state": {"method": "r²SCAN", "program": "dft", "energy_above_hull_meV_per_atom": 3, "magnetic_order": "none"}, "notes_on_the_results": {"notes": ["The plasma frequency is 2.88 eV along a, 1.04 along b and 0.87 along c, with a root mean square of 1.84. On their own k-mesh, these sums have 0.19 states per eV and atom at the Fermi level.", "The resistivity times λ is 26.1 × 10⁻¹⁶ Ω m² along a, 146 along b and 206 along c, with a harmonic mean of 59.9."]}, "run_times": {"this_property": ["r²SCAN single point with band energies (6 atoms, 384 k-points, bands at 149 k-points): 19 s on 4 vCPUs (AMD EPYC).", "r²SCAN single point with band energies, 10 runs (6 atoms, 384 k-points): from 12 s (bands at 320 k-points) to 42 s (bands at 2,193 k-points) on 16 vCPUs (AMD EPYC), summing to 3.9 min.", "BoltzTraP2, band interpolation and Boltzmann transport, 4 runs (6 atoms): from 3 s (3 bands, 149 irreducible k-points) to 18 s (4 bands, 2,155 irreducible k-points) on 4 vCPUs (AMD EPYC), summing to 29 s.", "BoltzTraP2, band interpolation and Boltzmann transport (6 atoms, 4 bands, 6,581 irreducible k-points): 2.3 min on 32 vCPUs (AMD EPYC).", "Together these used 2.3 vCPU-hours."]}}